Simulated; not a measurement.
{"formula": "La2Pd2SbP", "space_group": "P-6m2", "property": "electric field gradients and quadrupole couplings", "method": {"name": "r²SCAN", "program": "dft", "known_error": "In our tests on 74 crystals, 83 quadrupole couplings of various elements lay typically 10% from the measured ones, and within 25% four times in five, though small ones can be far off."}, "notes": ["The gradients are for atoms at rest. Vzz is the tensor's principal value of largest size. A coupling is the size of eQVzz/h, for the isotope's tabulated quadrupole moment Q (Stone, IAEA, INDC(NDS)-0833, 2021). A site's number counts its element's sites in the structure's order.", "Spin–orbit coupling is left out, which can move the gradients at and beside Sb. In our tests it moved some heavy elements' by next to nothing, and Bi's in Bi₂Se₃ by over half."], "caution": "Some of these results are doubtful; see the notes after them.", "structure": {"cell": {"a": 4.467, "c": 8.14}, "sites": [["La", "2g", 0, 0, 0.236], ["Pd", "1c", "1/3", "2/3", 0], ["Pd", "1f", "2/3", "1/3", 0.5], ["Sb", "1d", "1/3", "2/3", 0.5], ["P", "1e", "2/3", "1/3", 0]], "relaxed_in": "r²SCAN", "starting_structure": "a calculated one from the Open Quantum Materials Database"}, "values": {"sites": {"La": {"Vzz_1e21_V_per_m2": 0.15, "asymmetry": 0.0, "isotope": "139La", "quadrupole_coupling_size_MHz": 0.745, "highest_NQR_line_MHz": 0.16}, "Pd1": {"Vzz_1e21_V_per_m2": null}, "Pd2": {"Vzz_1e21_V_per_m2": null}, "Sb": {"Vzz_1e21_V_per_m2": -4.71, "asymmetry": 0.0, "Vzz_axis": "along c", "isotope": "121Sb", "quadrupole_coupling_size_MHz": 61.9, "highest_NQR_line_MHz": 18.6}, "P": {"Vzz_1e21_V_per_m2": -5.1, "asymmetry": 0.0}}}, "ground_state": {"method": "r²SCAN", "program": "dft", "energy_above_hull_meV_per_atom": 48, "magnetic_order": "none"}, "notes_on_the_results": {"notes": ["In 10²¹ V/m², Vzz comes out as +15.2 (asymmetry 0.00) at Pd1 and +17.0 (asymmetry 0.00) at Pd2. That isn't given as a value, since it's what is left of large parts that cancel, on which our codes have disagreed.", "By Löwdin's projections, Sb's p orbital along the axis of Vzz holds 1.35 electrons, and the two across it 1.25 each on average. These counts move charge from anions to cations, so they compare only between sites with like neighbours, and to about 0.03 electron. In our tests an imbalance of under 0.2 electron followed the gradient poorly.", "At La and P, a coarser mesh of k-points may change the gradient by up to a quarter, or by 0.04 × 10²¹ V/m² where it is small."]}, "run_times": {"this_property": ["r²SCAN single point with electric field gradients, 2 runs (6 atoms): 33 s (1,568 k-points) and 54 s (3,240 k-points) on 4 vCPUs (AMD EPYC).", "r²SCAN single point (6 atoms, 726 k-points): 17 s on 4 vCPUs (AMD EPYC).", "Together these used 6.9 vCPU-minutes."]}}